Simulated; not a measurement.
{"formula": "Sr2MgPd4Sn3", "space_group": "P-4m2", "property": "optical response and colour of a metal", "method": {"name": "r²SCAN", "program": "dft", "known_error": "In our tests on 21 metals, its reflectance near 633 nm missed the measured one by 4 percentage points in the median, but by 19 to 28 in copper, TiN and AuAl₂, and in an earlier test by 38 in VN."}, "notes": ["The spectrum is that of independent particles, without local fields or spin–orbit coupling. The free electrons' damping isn't calculated, but taken as 0.1 eV. The transitions between bands are smeared by 0.1 eV, and their lifetimes, which would smooth peaks and dips, are left out.", "A reflectance is a flat surface's at normal incidence, and the colour is that of its mirror reflection in daylight. They and ε are means over polarisations. The film is free-standing and has that mean ε, and the sunlight is AM1.5G. The sphere is far smaller than the wavelength, and a value for a range is a mean over photon energy.", "The lowest plasmon is taken as the first energy at which ε₁ rises through zero with an ε₂ under 2, or under 5 if that zero is sharp. The strongest peak of energy loss can lie far higher. Over 8 eV ε₁ often grazes zero, so the plasmon can be many eV wide, and another zero could have counted. Its energy hasn't been tested against measurement."], "values": {"unscreened_plasma_energy_of_free_electrons_eV": 4.56, "least_unscreened_plasma_energy_over_polarisations_eV": 3.83, "polarisation_of_plasmon_and_onset": "across c", "lowest_plasmon_eV": 11.39, "interband_onset_eV": null, "reflectance_percent": {"450 nm": 43, "550 nm": 56, "633 nm": 66, "650 nm": 67}, "permittivity_at_633_nm": {"ε1": -8.9, "ε2": 8.8}, "interband_ε2": {"0.5 eV": 67, "0.75 eV": 44, "1 eV": 27, "1.25 eV": 21, "1.5 eV": 15, "2 eV": 8.0, "3 eV": 6.7, "5 eV": 5.4}, "plasmonic_quality_−ε1/ε2_at_633_nm": 1.0, "colour_CIELAB": {"L*": 81, "a*": 3, "b*": 13, "C*": 13}, "sunlight_absorbed_by_an_opaque_piece_percent": 34, "daylight_through_a_10_nm_film_percent": 48, "width_of_hyperbolic_range_eV": 0.0, "absorption_of_a_small_sphere_in_water_um2_per_um3": {"400 to 700 nm": 34, "700 to 1350 nm": 5.8}, "mean_interband_ε2_from_800_to_2500_nm": 33}, "structure": {"cell": {"a": 4.617, "c": 10.786}, "sites": [["Sr", "2g", 0, 0.5, 0.2578], ["Mg", "1a", 0, 0, 0], ["Pd", "1c", 0.5, 0.5, 0.5], ["Pd", "1d", 0, 0, 0.5], ["Pd", "2g", 0, 0.5, 0.8702], ["Sn", "1b", 0.5, 0.5, 0], ["Sn", "2g", 0, 0.5, 0.6244]], "relaxed_in": "r²SCAN", "starting_structure": "a calculated one from the Alexandria database"}, "ground_state": {"method": "r²SCAN", "program": "dft", "energy_above_hull_meV_per_atom": 17, "magnetic_order": "none"}, "notes_on_the_results": {"notes": ["The free electrons' plasma energy is 4.56 eV (4.9 across c and 3.8 along c). The plasmon is given for light polarised across c, where the crystal conducts best. That polarisation's ε₁ first rises through zero at 4.31 eV, but with an ε₂ of 4.7 that is too damped to count as a plasmon. With such a loss a zero counts only if its width is under a fifth of its energy, and this one's width is more than that energy. The lowest zero that is sharp, or has little loss, is the plasmon at 11.39 eV.", "For light polarised across c, the ε₂ of the transitions between bands is already over 1 at 0.3 eV, the lowest energy that is looked at, so no onset is given. A clear window, in which it stays under 1 just above the plasmon, is looked for only where the plasmon lies under 5 eV.", "At 633 nm, by axis, ε is −6.6 + 9.8i across c and −13 + 6.6i along c. Depending on the polarisation, it reflects 60% across c and 80% along c, a contrast of 21 points by the unrounded values.", "Between 0.5 and 5 eV, a small sphere of it in water absorbs with its most prominent peak at 2.67 eV, where its cross-section for each volume is 54 μm² per μm³ and ε is −3.0 + 3.0i for the polarisation that absorbs most. By 5 eV that cross-section has risen further, to 71. The sphere's plasmon needs ε₁ near −3.5 and a small ε₂.", "From 3.40 eV to 4.30 eV, ε₁ is negative for one polarisation and positive for another, and that is the widest of several such stretches. But to count as hyperbolic it has to be larger in size than ε₂ in both, and no such range is 0.05 eV wide. Within that stretch it comes nearest at 3.60 eV, where ε is −1.3 + 5.4i across c and 1.0 + 4.1i along c."]}, "run_times": {"this_property": ["r²SCAN single point with independent-particle optics (10 atoms, 256 k-points, 128-point k-mesh for the optics, 171 bands, k·p interpolation between the k-points): 2.9 min on 4 vCPUs (AMD EPYC)."]}}